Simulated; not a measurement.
{"formula": "Mg2Au5Ga", "space_group": "I4/mmm", "property": "electric field gradients and quadrupole couplings", "method": {"name": "r²SCAN", "program": "dft", "known_error": "These runs use's own PAW data, which differ from the ground state's."}, "notes": ["The gradients are for atoms at rest. Vzz is the tensor's principal value of largest size. A coupling is the size of eQVzz/h, for the isotope's tabulated quadrupole moment Q (Stone, IAEA, INDC(NDS)-0833, 2021). A site's number counts its element's sites in the structure's order.", "Spin–orbit coupling is left out, which can move the gradients at and beside Au. In our tests it moved some heavy elements' by next to nothing, and Bi's in Bi₂Se₃ by over half."], "caution": "Some of these results are doubtful; see the notes after them.", "values": {"sites": {"Mg": {"Vzz_1e21_V_per_m2": 0.4, "asymmetry": 0.44, "isotope": "25Mg", "quadrupole_coupling_size_MHz": 1.95, "highest_NQR_line_MHz": 0.564}, "Au1": {"Vzz_1e21_V_per_m2": -2.42, "asymmetry": 0.0, "Vzz_axis": "along c", "isotope": "197Au", "quadrupole_coupling_size_MHz": 32.0, "highest_NQR_line_MHz": 16.0}, "Au2": {"Vzz_1e21_V_per_m2": -11.8, "asymmetry": 0.75, "Vzz_axis": "at 15° to its shortest bond (to Au)", "isotope": "197Au", "quadrupole_coupling_size_MHz": 156, "highest_NQR_line_MHz": 85.3}, "Ga": {"Vzz_1e21_V_per_m2": 2.83, "asymmetry": 0.0, "isotope": "69Ga", "quadrupole_coupling_size_MHz": 11.7, "highest_NQR_line_MHz": 5.86}}}, "structure": {"cell": {"a": 6.022, "c": 7.591}, "sites": [["Mg", "4c", 0, 0.5, 0], ["Au", "2a", 0, 0, 0], ["Au", "8f", 0.25, 0.25, 0.25], ["Ga", "2b", 0, 0, 0.5]], "relaxed_in": "r²SCAN", "starting_structure": "a calculated one from the Alexandria database"}, "ground_state": {"method": "r²SCAN", "program": "dft", "energy_above_hull_meV_per_atom": 64, "magnetic_order": "none"}, "notes_on_the_results": {"notes": ["At Au2, a coarser mesh of k-points changes the gradient by 6%.", "By Löwdin's projections in the DFT code, Au1's d orbitals hold 9.77 electrons, and dxy + dx²−y² − (dxz + dyz)/2 − dz² is +0.02, with z along the axis of Vzz; Au2's d orbitals hold 9.75 electrons, and dxy + dx²−y² − (dxz + dyz)/2 − dz² is 0.00, with z along the axis of Vzz. These counts move charge from anions to cations, so they compare only between sites with like neighbours, and to about 0.03 electron. A positive imbalance makes Vzz more positive, but uneven p orbitals, which aren't counted, often outweigh it.", "The gradient at Au1 and Au2 is less sure than the known error says. Those of linear gold(I) were 11 to 38% too small, and those of square-planar gold(III) up to 1.9 mm/s off, most of all where the measured one is near zero.", "At Mg and Ga, a coarser mesh of k-points may change the gradient by up to a quarter, or by 0.04 × 10²¹ V/m² where it is small.", "The remaining notes are on the crystal's structure and ground state.", "Another structure of this formula, one from Alexandria in space group Pbam, lies 30 meV per atom below the crystal."]}, "run_times": {"this_property": ["r²SCAN single point with electric field gradients (8 atoms, 15×15×15 k-mesh): 85 s on 4 vCPUs (Intel Xeon).", "r²SCAN single point with electric field gradients on a coarser k-mesh as a check (8 atoms, 11×11×11 k-mesh): 69 s on 4 vCPUs (Intel Xeon).", "r²SCAN single point (8 atoms, 9×9×9 k-mesh): 29 s on 4 vCPUs (Intel Xeon).", "Together these used 12 vCPU-minutes."]}}